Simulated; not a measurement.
{"formula": "BaPdAuIn2", "space_group": "P4/nmm", "property": "orbital make-up of the electronic states", "method": {"name": "r²SCAN, with Löwdin's projections of the states", "program": "our DFT code", "known_error": "In our tests on 61 crystals, our DFT code and VASP agreed within 0.05 eV on a centre and 1 point on a share nine times in ten, but another choice of orbitals often changes a share by 10 to 60% of itself, and typically moves a centre by 0.1 eV, or by 0.3 for an early metal's d and 0.7 for a metal's p."}, "notes": ["Our DFT code projects the states on free atoms' orbitals, made orthogonal by Löwdin's method, and our own script averages over energy, so counts and shares are approximate.", "A shell's centre is the mean energy of the middle 80% of its filled states, over all its element's atoms, and its marks are the means around their 10% and 90% points. Its count includes its share of the bonds, so a formally empty shell has one too.", "Energies are from the Fermi level, and states are counted down to −12 eV, or −17 for Ba 5p, In 5s and In 5p. A shell may have gaps between its marks, so its centre is a mean and needn't be a level. Weight in a distant band can pull a mark far out, and the centre too.", "Densities of states are of both spins, and are converged to about 5%, except beside narrow peaks and in dips. Those at the Fermi level are averaged over about 0.1 eV, so beside a steep edge they take in its tail.", "The rest of the states lies in shells that aren't named, such as most elements' outer s, or in no orbital, as between the atoms. Most metals' empty p shells aren't projected on, so their neighbours' counts and shares take in part of that weight.", "The empty d shell of Ba is projected on for the shares, and not for the counts.", "The d shell of Ba is wide enough to take in part of the neighbours' states, so its weight at the Fermi level can be too high.", "These states are calculated without spin–orbit coupling, which would split Au 5d, Ba 5p and In 5p."], "values": {"filled_shells": {"Ba 5p": {"electrons_per_atom": 6.0, "centre_eV": -13.74, "lower_mark_eV": -13.8, "upper_mark_eV": -13.3}, "Pd 4d": {"electrons_per_atom": 9.4, "centre_eV": -2.9, "lower_mark_eV": -3.9, "upper_mark_eV": -2.0}, "Au 5d": {"electrons_per_atom": 9.6, "centre_eV": -4.69, "lower_mark_eV": -5.5, "upper_mark_eV": -3.9}, "In 5s": {"electrons_per_atom": 1.4, "centre_eV": -5.42, "lower_mark_eV": -7.6, "upper_mark_eV": -1.4}, "In 5p": {"electrons_per_atom": 2.3, "centre_eV": -2.54, "lower_mark_eV": -6.6, "upper_mark_eV": -0.3}}, "states_at_the_fermi_level_per_eV_per_atom": 0.44, "mean_states_per_eV_per_atom_in_ranges_from_the_fermi_level": {"−1.5 to 0 eV": 0.44, "−0.3 to 0 eV": 0.48, "0 to 0.3 eV": 0.46, "0 to 1.5 eV": 0.47}, "shares_at_the_fermi_level_percent": {"In 5p": 51, "Ba 5d": 21, "Pd 4d": 8, "In 5s": 6, "Au 5d": 3, "the rest": 11}, "states_at_the_fermi_level_per_eV_per_atom_of_its_element": {"Ba 5d": 0.47, "Pd 4d": 0.18, "Au 5d": 0.075, "In 5s": 0.063, "In 5p": 0.57}}, "structure": {"origin_choice": 2, "cell": {"a": 4.823, "c": 10.995}, "sites": [["Ba", "2c", 0.25, 0.25, 0.2385], ["Pd", "2a", 0.75, 0.25, 0], ["Au", "2c", 0.25, 0.25, 0.6369], ["In", "2b", 0.75, 0.25, 0.5], ["In", "2c", 0.25, 0.25, 0.8909]], "relaxed_in": "r²SCAN", "starting_structure": "a calculated one from the Open Quantum Materials Database"}, "ground_state": {"method": "r²SCAN", "program": "our DFT code", "energy_above_hull_meV_per_atom": 2, "magnetic_order": "none"}, "notes_on_the_results": {"notes": ["Within 1.5 eV of the Fermi level the density of states, per eV and atom and averaged over about 0.1 eV, is highest (0.58) at −0.50 eV. Within 1.5 eV of the Fermi level it is lowest (0.23) at the lower end of that range."]}, "run_times": {"this_property": ["Our DFT code, r²SCAN single point with density of states, 2 runs (10 atoms, 256 k-points, 1,176-point k-mesh for the density of states): 20 to 23 s each on 16 vCPUs (AMD EPYC).", "Of these, the runs added for the analysis of the shells (methods run: r²SCAN) used 6.1 vCPU-minutes.", "Of these, the runs added for the analysis of the Fermi level (methods run: r²SCAN) used 5.3 vCPU-minutes.", "A calculation may also rest on runs that weren't added for it."]}}